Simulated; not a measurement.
{"series": "OH replaced by Br, on hydroxylated monoclinic ZrO₂(001), with 7.5 bridging OH per nm²", "what_changes": "the coverage", "about": "These values are gathered from the members' own records, and the series may have further members that aren't given here. A pair of members is compared in the methods that have both. The methods disagree on it if two put it in opposite orders, each by more than any stated margin, and it's otherwise too close to tell if one is within that margin. Signs are counted likewise. A percentage is null where the mean size is within the margin. Agreement between methods doesn't show that they're right.", "quantities": [{"quantity": "the mean energy of OH(surface) + HBr(g) → Br(surface) + H₂O(g), in eV", "methods_and_checks": ["r²SCAN+rVV10, on the lowest structures that a search on learned potentials and DFT's relaxations found. A mean or a change counts from the starting surface. RPBE, rev-vdW-DF2 and HSE06 are single points on the r²SCAN+rVV10 structures and lattice, and of those only rev-vdW-DF2 has dispersion. The cell keeps the untreated lattice, so a modified layer can be strained. Energies have no zero-point, thermal or spin–orbit terms, and none is a barrier. These values haven't been checked against measurements."], "members": [{"member": "0.9 per nm², or 1/4 for each (1×1) cell of the unreconstructed face", "note": "The added atoms lie on the surface, and break none of its back bonds.", "r²SCAN+rVV10": 0.02, "RPBE": 0.09, "rev-vdW-DF2": 0.05, "HSE06": 0.04}, {"member": "1.9 per nm², or 1/2 for each (1×1) cell of the unreconstructed face", "note": "The added atoms lie on the surface, and break none of its back bonds.", "r²SCAN+rVV10": -0.04, "RPBE": -0.09, "rev-vdW-DF2": -0.03, "HSE06": -0.03}, {"member": "3.7 per nm², or 1 for each (1×1) cell of the unreconstructed face", "note": "The added atoms lie on the surface, and break none of its back bonds.", "r²SCAN+rVV10": -0.05, "RPBE": -0.06, "rev-vdW-DF2": -0.04, "HSE06": -0.04}, {"member": "5.6 per nm², or 3/2 for each (1×1) cell of the unreconstructed face", "note": "The added atoms lie on the surface, and break none of its back bonds.", "r²SCAN+rVV10": 0.02, "RPBE": 0.08, "rev-vdW-DF2": 0.04, "HSE06": 0.05}, {"member": "7.5 per nm², or 2 for each (1×1) cell of the unreconstructed face", "note": "The added atoms lie on the surface, and break none of its back bonds. New bonds among the surface's own atoms: 4 Zr–O.", "r²SCAN+rVV10": 0.09, "RPBE": 0.37, "rev-vdW-DF2": 0.13, "HSE06": 0.22}], "agreement": {"margin": 0.03, "all methods": {"on_each_member's_sign": {"agree": 2, "disagree": 0, "too_close_to_tell": 3}, "on_each_pair's_order": {"agree": 8, "disagree": 0, "too_close_to_tell": 2}}, "RPBE against r²SCAN+rVV10": {"on_each_member's_sign": {"agree": 3, "disagree": 0, "too_close_to_tell": 2}, "on_each_pair's_order": {"agree": 8, "disagree": 0, "too_close_to_tell": 2}, "mean_difference": 0.07, "mean_absolute_difference_as_percent_of_the_mean_size": 213.6, "mean_absolute_difference_in_changes_between_members_as_percent_of_their_mean_size": 217.6}, "rev-vdW-DF2 against r²SCAN+rVV10": {"on_each_member's_sign": {"agree": 2, "disagree": 0, "too_close_to_tell": 3}, "on_each_pair's_order": {"agree": 8, "disagree": 0, "too_close_to_tell": 2}, "mean_difference": 0.022, "mean_absolute_difference_as_percent_of_the_mean_size": 50.0, "mean_absolute_difference_in_changes_between_members_as_percent_of_their_mean_size": 23.5}, "HSE06 against r²SCAN+rVV10": {"on_each_member's_sign": {"agree": 2, "disagree": 0, "too_close_to_tell": 3}, "on_each_pair's_order": {"agree": 8, "disagree": 0, "too_close_to_tell": 2}, "mean_difference": 0.04, "mean_absolute_difference_as_percent_of_the_mean_size": 90.9, "mean_absolute_difference_in_changes_between_members_as_percent_of_their_mean_size": 76.5}}}, {"quantity": "the rise of the vacuum level over the slab's inside, in eV", "methods_and_checks": ["r²SCAN+rVV10, on the lowest structures that a search on learned potentials and DFT's relaxations found. A mean or a change counts from the starting surface. RPBE, rev-vdW-DF2 and HSE06 are single points on the r²SCAN+rVV10 structures and lattice, and of those only rev-vdW-DF2 has dispersion. The cell keeps the untreated lattice, so a modified layer can be strained. Energies have no zero-point, thermal or spin–orbit terms, and none is a barrier. These values haven't been checked against measurements."], "members": [{"member": "0.9 per nm², or 1/4 for each (1×1) cell of the unreconstructed face", "r²SCAN+rVV10": 0.4, "RPBE": 0.39, "rev-vdW-DF2": 0.37, "HSE06": 0.4}, {"member": "1.9 per nm², or 1/2 for each (1×1) cell of the unreconstructed face", "r²SCAN+rVV10": 0.62, "RPBE": 0.62, "rev-vdW-DF2": 0.57, "HSE06": 0.61}, {"member": "3.7 per nm², or 1 for each (1×1) cell of the unreconstructed face", "r²SCAN+rVV10": 1.16, "RPBE": 1.16, "rev-vdW-DF2": 1.07, "HSE06": 1.15}, {"member": "5.6 per nm², or 3/2 for each (1×1) cell of the unreconstructed face", "r²SCAN+rVV10": 1.53, "RPBE": 1.5, "rev-vdW-DF2": 1.4, "HSE06": 1.52}, {"member": "7.5 per nm², or 2 for each (1×1) cell of the unreconstructed face", "r²SCAN+rVV10": 0.98, "RPBE": 0.98, "rev-vdW-DF2": 0.88, "HSE06": 0.92}], "agreement": {"margin": 0.03, "all methods": {"on_each_member's_sign": {"agree": 5, "disagree": 0}, "on_each_pair's_order": {"agree": 10, "disagree": 0}}, "RPBE against r²SCAN+rVV10": {"on_each_member's_sign": {"agree": 5, "disagree": 0}, "on_each_pair's_order": {"agree": 10, "disagree": 0}, "mean_difference": -0.008, "mean_absolute_difference_as_percent_of_the_mean_size": 0.9, "mean_absolute_difference_in_changes_between_members_as_percent_of_their_mean_size": 2.5}, "rev-vdW-DF2 against r²SCAN+rVV10": {"on_each_member's_sign": {"agree": 5, "disagree": 0}, "on_each_pair's_order": {"agree": 10, "disagree": 0}, "mean_difference": -0.08, "mean_absolute_difference_as_percent_of_the_mean_size": 8.5, "mean_absolute_difference_in_changes_between_members_as_percent_of_their_mean_size": 8.9}, "HSE06 against r²SCAN+rVV10": {"on_each_member's_sign": {"agree": 5, "disagree": 0}, "on_each_pair's_order": {"agree": 10, "disagree": 0}, "mean_difference": -0.018, "mean_absolute_difference_as_percent_of_the_mean_size": 1.9, "mean_absolute_difference_in_changes_between_members_as_percent_of_their_mean_size": 4.3}}}, {"quantity": "the mean energy of OH(surface) + HBr(g) → Br(surface) + H₂O(g), with the RPA, in eV", "methods_and_checks": ["r²SCAN+rVV10, as for the other mean energy. The RPA is exact exchange and the random-phase approximation's correlation on PBEsol's orbitals, in the DFT code, as single points without spin on the r²SCAN+rVV10 structures, and rSE adds renormalised single excitations. The slabs have one shifted k-point, or 2×2 where that needed a large correction, and 10 Å or more of vacuum, and the response a cutoff of 200 eV, with the DFT code's own corrections for the mesh and that cutoff. A 2×2 mesh moved three such energies by at most 2%, and six with large corrections by 1 to 22% (about 0.02 eV at most). 400 eV moved three on Si(100) by about 1%. These values haven't been checked against measurements."], "members": [{"member": "0.9 per nm², or 1/4 for each (1×1) cell of the unreconstructed face", "note": "rSE may overbind on a metal with an empty d shell: against 13 measured adsorptions on TiO₂ it did so by a mean 29% (0.23 eV), where the plain RPA erred by 8%.", "r²SCAN+rVV10": 0.02, "RPA": 0.03, "RPA+rSE": 0.09}, {"member": "1.9 per nm², or 1/2 for each (1×1) cell of the unreconstructed face", "note": "rSE may overbind on a metal with an empty d shell: against 13 measured adsorptions on TiO₂ it did so by a mean 29% (0.23 eV), where the plain RPA erred by 8%.", "r²SCAN+rVV10": -0.04, "RPA": 0.0, "RPA+rSE": 0.06}, {"member": "3.7 per nm², or 1 for each (1×1) cell of the unreconstructed face", "note": "rSE may overbind on a metal with an empty d shell: against 13 measured adsorptions on TiO₂ it did so by a mean 29% (0.23 eV), where the plain RPA erred by 8%.", "r²SCAN+rVV10": -0.05, "RPA": -0.04, "RPA+rSE": 0.02}, {"member": "5.6 per nm², or 3/2 for each (1×1) cell of the unreconstructed face", "note": "rSE may overbind on a metal with an empty d shell: against 13 measured adsorptions on TiO₂ it did so by a mean 29% (0.23 eV), where the plain RPA erred by 8%.", "r²SCAN+rVV10": 0.02, "RPA": 0.01, "RPA+rSE": 0.07}, {"member": "7.5 per nm², or 2 for each (1×1) cell of the unreconstructed face", "note": "rSE may overbind on a metal with an empty d shell: against 13 measured adsorptions on TiO₂ it did so by a mean 29% (0.23 eV), where the plain RPA erred by 8%.", "r²SCAN+rVV10": 0.09, "RPA": 0.08, "RPA+rSE": 0.08}], "agreement": {"margin": 0.03, "all methods": {"on_each_member's_sign": {"agree": 1, "disagree": 1, "too_close_to_tell": 3}, "on_each_pair's_order": {"agree": 3, "disagree": 0, "too_close_to_tell": 7}}, "RPA against r²SCAN+rVV10": {"on_each_member's_sign": {"agree": 2, "disagree": 0, "too_close_to_tell": 3}, "on_each_pair's_order": {"agree": 6, "disagree": 0, "too_close_to_tell": 4}, "mean_difference": 0.008, "mean_absolute_difference_as_percent_of_the_mean_size": 36.4, "mean_absolute_difference_in_changes_between_members_as_percent_of_their_mean_size": 35.3}, "RPA+rSE against r²SCAN+rVV10": {"on_each_member's_sign": {"agree": 1, "disagree": 1, "too_close_to_tell": 3}, "on_each_pair's_order": {"agree": 3, "disagree": 0, "too_close_to_tell": 7}, "mean_difference": 0.056, "mean_absolute_difference_as_percent_of_the_mean_size": 136.4, "mean_absolute_difference_in_changes_between_members_as_percent_of_their_mean_size": 70.6}}}, {"quantity": "the energy to take off ZrBr₄(g), in eV", "methods_and_checks": ["r²SCAN+rVV10. Each value is one local removal from the lowest structure that a search found, with ligands from within 5 Å. What stays behind was only relaxed, so a value is an upper bound, and can jump by several eV between members with the atom that was within reach and how well its hole heals. All the methods share those structures, so their agreement doesn't make such a jump a trend in etching. None has been checked against a measurement. RPBE, rev-vdW-DF2 and HSE06 are single points on the r²SCAN+rVV10 structures and lattice, and of those only rev-vdW-DF2 has dispersion. The cell keeps the untreated lattice, so a modified layer can be strained. Energies have no zero-point, thermal or spin–orbit terms, and none is a barrier."], "members": [{"member": "5.6 per nm², or 3/2 for each (1×1) cell of the unreconstructed face", "note": "Bonds cut: 6 Zr–Br and 4 Zr–O. It had 2 of its 4 ligands, but by the net change it left 1 of those behind, and took 3 from other atoms.", "r²SCAN+rVV10": 3.86, "RPBE": 0.3, "rev-vdW-DF2": 3.2, "HSE06": 2.19}, {"member": "7.5 per nm², or 2 for each (1×1) cell of the unreconstructed face", "note": "Bonds cut: 4 Zr–Br and 4 Zr–O. It had 2 of its 4 ligands, and took 2 from other atoms.", "r²SCAN+rVV10": 4.49, "RPBE": -0.98, "rev-vdW-DF2": 3.58, "HSE06": 1.97}], "agreement": {"margin": 0.03, "all methods": {"on_each_member's_sign": {"agree": 1, "disagree": 1}, "on_each_pair's_order": {"agree": 0, "disagree": 1}}, "RPBE against r²SCAN+rVV10": {"on_each_member's_sign": {"agree": 1, "disagree": 1}, "on_each_pair's_order": {"agree": 0, "disagree": 1}, "mean_difference": -4.52, "mean_absolute_difference_as_percent_of_the_mean_size": 108.1, "mean_absolute_difference_in_changes_between_members_as_percent_of_their_mean_size": 303.2}, "rev-vdW-DF2 against r²SCAN+rVV10": {"on_each_member's_sign": {"agree": 2, "disagree": 0}, "on_each_pair's_order": {"agree": 1, "disagree": 0}, "mean_difference": -0.785, "mean_absolute_difference_as_percent_of_the_mean_size": 18.8, "mean_absolute_difference_in_changes_between_members_as_percent_of_their_mean_size": 39.7}, "HSE06 against r²SCAN+rVV10": {"on_each_member's_sign": {"agree": 2, "disagree": 0}, "on_each_pair's_order": {"agree": 0, "disagree": 1}, "mean_difference": -2.1, "mean_absolute_difference_as_percent_of_the_mean_size": 50.2, "mean_absolute_difference_in_changes_between_members_as_percent_of_their_mean_size": 134.9}}}]}